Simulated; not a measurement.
{"formula": "MnRh3Zn3", "space_group": "R-3m", "property": "Bader charges", "method": {"name": "r²SCAN, with Bader's analysis of the density", "program": "our DFT code", "known_error": "In our tests on over 100 crystals, our DFT code's and VASP's mean charges of an element differed by 0.01 e in the median, and by about 0.3 e at most, in perchlorates, where our DFT code's match a calculation with all the electrons."}, "notes": ["A Bader charge is not an oxidation state: in a salt it's usually smaller, and in an alloy it also counts how the atoms share the space.", "Our own script averages the atoms' charges, and gives any maximum of the density on a bond between two like atoms of a non-metal or metalloid to those atoms.", "Electrons between the atoms, as in an electride, count as an atom's unless the density has a maximum there.", "The remaining notes are on the crystal's structure and ground state.", "r²SCAN can give a metal moments that are too large, or that the real one lacks, and can choose the wrong order."], "values": {"mean_charges_e": {"Mn": 0.84, "Rh": -0.67, "Zn": 0.39}, "mean_basin_volumes_Å3": {"Mn": 12.1, "Rh": 18.0, "Zn": 12.7}}, "structure": {"cell": {"a": 8.414, "c": 5.102}, "sites": [["Mn", "3a", 0, 0, 0], ["Rh", "9d", 0.5, 0, 0.5], ["Zn", "9e", 0.5, 0, 0]], "relaxed_in": "r²SCAN", "starting_structure": "a calculated one from the Alexandria database"}, "ground_state": {"method": "r²SCAN", "program": "our DFT code", "energy_above_hull_meV_per_atom": 66, "magnetic_order": "ferromagnetic"}, "run_times": {"this_property": ["Our DFT code, r²SCAN single point with Bader charges (7 atoms, 864 k-points, spin-polarised): 68 s on 4 vCPUs (Intel Xeon)."]}}